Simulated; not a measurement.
{"formula": "Y3RhPd2In3", "space_group": "P-62m", "property": "electric field gradients and quadrupole couplings", "method": {"name": "r²SCAN", "program": "our DFT code", "known_error": "In our tests on 74 crystals, 83 quadrupole couplings of various elements lay typically 10% from the measured ones, and within 25% four times in five, though small ones can be far off."}, "notes": ["The gradients are for atoms at rest. Vzz is the tensor's principal value of largest size. A coupling is the size of eQVzz/h, for the isotope's tabulated quadrupole moment Q (Stone, IAEA, INDC(NDS)-0833, 2021).", "Spin–orbit coupling is left out, which can move the gradients at and beside In. In our tests it moved some heavy elements' by next to nothing, and Bi's in Bi₂Se₃ by over half.", "The gradient at Pd is what is left of large parts that cancel. In our repeats of gradients over 0.3 × 10²¹ V/m² that passed our other checks, our DFT code's and VASP's sizes differed by over a quarter at 3 of 36 sites of Pd and 12 of 55 of Pt."], "caution": "Some of these results are doubtful; see the notes after them.", "values": {"sites": {"Y": {"Vzz_1e21_V_per_m2": null}, "Rh": {"Vzz_1e21_V_per_m2": 4.87, "asymmetry": 0.0}, "Pd": {"Vzz_1e21_V_per_m2": 13.2, "asymmetry": 0.0, "isotope": "105Pd", "quadrupole_coupling_size_MHz": 210, "highest_NQR_line_MHz": 63.1}, "In": {"Vzz_1e21_V_per_m2": -0.92, "asymmetry": 0.66, "Vzz_axis": "at right angles to c", "isotope": "115In", "quadrupole_coupling_size_MHz": 17.2, "highest_NQR_line_MHz": 2.76}}}, "structure": {"cell": {"a": 7.607, "c": 3.882}, "sites": [["Y", "3f", 0.4036, 0, 0], ["Rh", "1a", 0, 0, 0], ["Pd", "2d", "1/3", "2/3", 0.5], ["In", "3g", 0.7447, 0, 0.5]], "relaxed_in": "r²SCAN", "starting_structure": "a calculated one from the Open Quantum Materials Database"}, "ground_state": {"method": "r²SCAN", "program": "our DFT code", "energy_above_hull_meV_per_atom": 9, "magnetic_order": "none"}, "notes_on_the_results": {"notes": ["In 10²¹ V/m², Vzz comes out as −0.25 (asymmetry 0.21) at Y. That isn't given as a value, since it changes much with the k-points.", "At In, a coarser mesh of k-points changes the gradient by 19%.", "By Löwdin's projections, In's p orbital along the axis of Vzz holds 0.76 electrons, and the two across it 0.80 each on average. These counts move charge from anions to cations, so they compare only between sites with like neighbours, and to about 0.03 electron. In our tests an imbalance of under 0.2 electron followed the gradient poorly.", "At Rh and Pd, a coarser mesh of k-points may change the gradient by up to a quarter, or by 0.04 × 10²¹ V/m² where it is small."]}, "run_times": {"this_property": ["Our DFT code, r²SCAN single point with electric field gradients (9 atoms, 2,541 k-points): 21 s on 16 vCPUs (AMD EPYC).", "Our DFT code, r²SCAN single point with electric field gradients (9 atoms, 1,296 k-points): 45 s on 4 vCPUs (AMD EPYC).", "Our DFT code, r²SCAN single point (9 atoms, 637 k-points): 35 s on 4 vCPUs (AMD EPYC).", "Together these used 11 vCPU-minutes."]}}